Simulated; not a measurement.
{"formula": "SrCuAsSe3", "space_group": "P2_1/m", "property": "relaxed structure and formation energy", "method": {"name": "r²SCAN", "program": "dft", "known_error": "On compounds other than oxides and halides in our tests, it missed measured formation enthalpies by 0.06 eV per atom and volumes by 1.6% on average. Its competing phases and elements may have used any of our builds. Put on one zero, their energies agreed within 0.13 meV per atom in nine of ten, but about one magnetic run in fifty ended in another state."}, "notes": ["A learned potential took the relaxation's first steps, and DFT finished it. No distortion of lower symmetry was looked for, except any that an order of spins or orbitals brings, so the crystal may be unstable against one.", "The hull is built from a list of measured and predicted phases of these elements, in the same method. Most of those were relaxed by a learned potential and then loosely by DFT, which in a few left the potential's cell as it was.", "In our tests the cohesive energies of 22 transition metals missed by 0.4 eV per atom on average, and a compound carries its elements' errors in proportion.", "A label such as Se1 counts that element's sites, in the structure's order.", "Our list of phases has no other structure of this formula, so none was compared.", "r²SCAN puts Cu's and Ag's filled d levels too high, so such a compound's gap is typically 0.6 to 1.1 eV too narrow, and can close."], "caution": "Some of these results are doubtful; see the notes after them.", "structure": {"cell": {"a": 8.336, "b": 3.995, "c": 8.845, "beta": 104.24}, "sites": [["Sr", "2e", 0.1885, 0.25, 0.2541], ["Cu", "2e", 0.0723, 0.25, 0.5815], ["As", "2e", 0.667, 0.25, 0.1427], ["Se", "2e", 0.1191, 0.25, 0.8739], ["Se", "2e", 0.5554, 0.25, 0.8424], ["Se", "2e", 0.7686, 0.25, 0.4728]], "relaxed_in": "r²SCAN", "before_relaxation": {"source": "a calculated one from the Alexandria database", "space_group": "P2_1/m", "cell": {"a": 8.38, "b": 4.029, "c": 8.889, "beta": 103.83}, "sites": [["Sr", "2e", 0.1853, 0.25, 0.2532], ["Cu", "2e", 0.0725, 0.25, 0.5824], ["As", "2e", 0.6664, 0.25, 0.1423], ["Se", "2e", 0.1201, 0.25, 0.8757], ["Se", "2e", 0.5559, 0.25, 0.8423], ["Se", "2e", 0.768, 0.25, 0.4728]]}}, "values": {"formation_energy_eV_per_atom": -0.812, "energy_above_hull_meV_per_atom": 96, "cohesive_energy_eV_per_atom": 3.5, "band_gap_eV": 0.08, "gap_is_direct": false, "least_direct_gap_eV": 0.14, "density_g_per_cm3": 5.39, "volume_Å3_per_atom": 23.79, "magnetic_order": "none", "dimensions_of_bonding": 3, "is_polar": false, "nearest_neighbours_Å": {"Cu–Se": 2.48, "As–Se": 2.59, "Sr–Se": 3.09}, "neighbours": {"Sr": "7 Se at 3.09 to 3.27 Å and 1 Cu at 3.27 Å", "Cu": "4 Se (1 at 2.48, 2 at 2.51 and 1 at 2.52 Å) and 2 Cu at 2.58 Å [CuSe₄ tetrahedron, angles 104 to 118°]", "As": "6 Se at 2.59 to 2.83 Å [AsSe₆ octahedron, angles 86 to 95°]", "Se1": "1 Cu at 2.52 Å, 2 As at 2.71 Å and 3 Sr (2 at 3.23 and 1 at 3.27 Å)", "Se2": "3 As (1 at 2.59 and 2 at 2.75 Å) and 2 Sr at 3.19 Å", "Se3": "3 Cu (1 at 2.48 and 2 at 2.51 Å), 1 As at 2.83 Å and 2 Sr at 3.09 Å"}, "shortest_distances_of_other_pairs_Å": {"Sr–Sr": 3.99}, "lowest_mixture_of_other_formulas": [{"formula": "SrSe", "space_group": "Fm-3m", "share_of_atoms": 0.333, "formation_energy_eV_per_atom": -2.376, "structure_is_from": "the Materials Project"}, {"formula": "Cu3AsSe4", "space_group": "I-42m", "share_of_atoms": 0.333, "formation_energy_eV_per_atom": -0.194, "structure_is_from": "the Materials Project"}, {"formula": "As2Se3", "space_group": "P2_1/c", "share_of_atoms": 0.208, "formation_energy_eV_per_atom": -0.141, "structure_is_from": "the Materials Project"}, {"formula": "CuAsSe", "space_group": "Pnma", "share_of_atoms": 0.125, "formation_energy_eV_per_atom": -0.172, "structure_is_from": "the Materials Project"}], "energy_above_that_mixture_meV_per_atom": 96}, "notes_on_the_results": {"notes": ["With a gap as narrow as this crystal's, r²SCAN can put the wrong valley lowest, as it does in Ge.", "Through its 7 Se, Sr shares faces with 2 Sr, edges with 2 Sr, 3 Cu and 4 As, and corners with 3 Cu and 6 As. Through its 4 Se, Cu shares edges with 3 Sr, 2 Cu and 2 As, and corners with 3 Sr, 2 Cu (Cu–Se–Cu 106°) and 1 As. Through its 6 Se, As shares edges with 4 Sr, 2 Cu and 4 As, and corners with 6 Sr and 1 Cu.", "The formation energy is relative to fcc Sr (ferromagnetic in r²SCAN, unlike the real metal; the moments lower that metal by about 8 meV per Sr atom), fcc Cu, black As (not its usual form) and trigonal Se.", "The CuAsSe in the mixture lies 3 meV per atom below a measured form, which is in space group Pbcn (COD 1528199).", "No lower state came from starting with parallel spins.", "The band gap is indirect, from Γ to the zone-boundary point k = (0.5, 0, 0). The least direct gap lies at the zone-boundary point k = (0.5, 0, 0). Here k is in the reciprocal axes of the conventional cell."]}, "run_times": {"relaxation_and_ground_state": ["The learned potential PET-MAD, first guess at the structure, which DFT may not use (12 atoms): 12 s on 4 vCPUs (AMD EPYC).", "r²SCAN single point, 2 runs (12 atoms): 12 s (120 k-points, light settings) and 26 s (36 k-points, spin-polarised) on 4 vCPUs (AMD EPYC).", "r²SCAN single point, 4 runs (12 atoms): from 8 s (120 k-points, spin-polarised, light settings) to 15 s (336 k-points) on 16 vCPUs (AMD EPYC), summing to 48 s.", "r²SCAN relaxation (12 atoms, 144 k-points, 9 steps): 29 s on 16 vCPUs (AMD EPYC).", "r²SCAN single point with band energies (12 atoms, 80 k-points, bands at 154 k-points): 21 s on 16 vCPUs (AMD EPYC).", "r²SCAN single point with band energies (12 atoms, 80 k-points, bands at 23 k-points): 25 s on 4 vCPUs (AMD EPYC).", "Together these used 31 vCPU-minutes."]}}